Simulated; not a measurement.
{"formula": "V12Ga3Sn", "space_group": "Pmmm", "property": "magnetic moments under pressure", "method": {"name": "r²SCAN, from cells of slightly less and more volume with the shape and atoms relaxed, at 0 K", "program": "dft", "known_error": "In our tests of r²SCAN on three strongly magnetic metals, the net moment's fall with pressure was within 12% of the measured one in two of them, but three times too small in YFe₂, and in 29 crystals whose d ln m/d ln V was 1 or more, another meta-GGA found no magnetic order in half, and typically differed by a factor of two in the rest."}, "notes": ["r²SCAN can give V, Cr or Mn moments that are too large, or that the real metal lacks, and may then make it far too soft. In one test, on ten metals in which a third or more of the atoms were of those elements and had at least 1 μB, three bulk moduli were 24 to 43% below the measured ones, and the rest within 18%.", "The values leave out spin–orbit coupling.", "The remaining notes are on the crystal's structure and ground state.", "r²SCAN can give a metal moments that are too large, or that the real one lacks, and can choose the wrong order."], "caution": "The crystal's structure or ground state is in some doubt; see the notes after the results.", "structure": {"cell": {"a": 4.826, "b": 4.859, "c": 9.668}, "sites": [["V", "2i", 0.2536, 0, 0], ["V", "2j", 0.2415, 0, 0.5], ["V", "2r", 0, 0.5, 0.1215], ["V", "2r", 0, 0.5, 0.3645], ["V", "4v", 0.5, 0.2474, 0.2427], ["Ga", "1f", 0.5, 0.5, 0], ["Ga", "2q", 0, 0, 0.2493], ["Sn", "1h", 0.5, 0.5, 0.5]], "relaxed_in": "r²SCAN", "starting_structure": "a calculated one from the Alexandria database"}, "values": {"log_moment_slope_with_log_volume": 5.12, "hydrostatic_bulk_modulus_GPa": 135}, "ground_state": {"method": "r²SCAN", "program": "dft", "energy_above_hull_meV_per_atom": 44, "magnetic_order": "antiferromagnetic"}, "notes_on_the_results": {"notes": ["With 2% less and more volume (steps of 0.02 in ln V), and the shape and atoms relaxed, in the same magnetic order, the pressure changes by +2.84 and −2.56 GPa, which is a bulk modulus of 135 GPa. Each 1% of volume changes a by 0.30%, b by 0.35% and c by 0.35%.", "The integral of the spin density's size, which is 0.85 μB per atom, changes by −10.34% when squeezed and by +10.13% when stretched, so d ln m/d ln V is 5.12.", "The remaining notes are on the crystal's structure and ground state.", "In its magnetic order, a distortion strains the crystal by up to 0.8% and shifts atoms by up to 0.05 Å, which is averaged out in the structure that is given."]}, "run_times": {"this_property": ["r²SCAN relaxation in a fixed cell, 7 runs (32 atoms, 192 k-points, spin-polarised): from 7.8 min (3 steps) to 20 min (5 steps) on 16 vCPUs (Intel Xeon), summing to 1.7 h."]}}